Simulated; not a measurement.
{"formula": "CrB2", "space_group": "P6/mmm", "property": "relaxed structure and ground state", "method": {"name": "LAK", "program": "VASP 6.6.1", "in_general": "The crystal is relaxed with density functional theory in VASP, a plane-wave PAW code, using LAK, a meta-GGA functional, with spin. DFT starts from a learned potential's guess (PET-MAD or PET-OMat) where that lies near the starting structure, and from the starting structure too where the guess goes far. A few collinear magnetic orders are tried wherever a moment survives, and the relaxation keeps the starting symmetry unless such an order lowers it. All this is at 0 K, for perfectly ordered crystals, without zero-point energy, spin–orbit coupling, a Hubbard U or long-range dispersion forces. VASP gives the energies, forces and stresses, and our own optimiser moves the atoms and the cell, with the stress corrected for the finite cutoff."}, "caution": "Some of these results are doubtful; see the notes after them.", "values": {"volume_Å3_per_atom": 8.03, "density_g_per_cm3": 5.07, "formation_energy_eV_per_atom": -0.314, "band_gap_eV": 0.0, "magnetic_order": "ferromagnetic", "net_spin_moment_μB_per_formula_unit": 2.13, "largest_atomic_spin_moment_μB": 2.13}, "structure": {"cell": {"a": 2.991, "c": 3.112}, "sites": [["Cr", "1a", 0, 0, 0], ["B", "2d", "1/3", "2/3", 0.5]], "relaxed_in": "LAK", "starting_structure": "a measured one from the Crystallography Open Database", "before_relaxation": {"space_group": "P6/mmm", "cell": {"a": 2.97, "c": 3.07}, "sites": [["Cr", "1a", 0, 0, 0], ["B", "2d", "1/3", "2/3", 0.5]]}}, "measured": ["Measured at an unlisted temperature: a = 2.970 Å and c = 3.070 Å (Post et al., Acta Metallurgica, 1954; COD 1510641). The relaxed volume is 2.8% larger."], "notes_on_the_results": {"notes": ["Relaxed CrB₂: space group P6/mmm, 3 atoms in the primitive cell, 8.03 Å³ per atom, 5.07 g/cm³", "Neighbours: Cr has 12 B at 2.32 Å and 6 Cr at 2.99 Å. B has 3 B at 1.73 Å and 6 Cr at 2.32 Å.", "Formation energy: −0.314 eV per atom, from antiferromagnetic bcc Cr (space group Im-3m) and α-rhombohedral B (space group R-3m).", "Magnetism: undecided, since the lowest states are too close to rank with confidence. One has opposed spins and no net moment, and the results here are for another, which is ferromagnetic, with a net moment of 2.13 μB per formula unit (μ₀M = 1.031 T). The moments within atomic spheres, whose radii are about 0.4 of each atom's shortest bond and so grow with it, are Cr 2.13, B −0.04 μB.", "No state is clearly lower than this one, of those found from ten collinear starts. On the structure relaxed from parallel spins, rougher runs with fewer k-points give the states these energies in meV per Cr, by the share of Cr–Cr pairs that are opposed: parallel, 0; 2/3 at 2.99 Å, none at 3.11 Å and 2/3 at 5.18 Å, +12.6; 2/3 at 2.99 Å, none at 3.11 Å and 1/3 at 5.18 Å, +18.4; 1/3 at 2.99 Å, none at 3.11 Å and 2/3 at 5.18 Å, +26. With each relaxed and with the full k-points, the best other state lies 0.5 meV per Cr lower. That is within these runs' error, and here parallel spins are shown. The list leaves out further states, from +34 up.", "Band gap (LAK): none, so it is a metal. The density of states at the Fermi level, averaged over about 0.1 eV, is 0.27 per eV per atom. Its spin polarisation is 52%, in favour of the majority spin."]}, "run_times": {"this_calculation": ["VASP, LAK single point, 15 runs: from 20 s (3 atoms, 1,210 k-points, light settings) to 6.6 min (12 atoms, 360 k-points, spin-polarised, light settings) on 4 vCPUs (AMD EPYC), summing to 35 min.", "VASP, LAK single point (12 atoms, 480 k-points, spin-polarised): 3.4 min on 16 vCPUs (AMD EPYC).", "The learned potential PET-OMat, finite-difference Hessian to precondition DFT's relaxation, 6 runs: from 8 s (12 atoms) to 18 s (6 atoms) on 4 vCPUs (Intel Xeon), summing to 68 s.", "VASP, LAK relaxation, 2 runs (3 atoms, 10×10×10 k-mesh, spin-polarised): 85 s (3 steps) and 3.3 min (5 steps) on 4 vCPUs (AMD EPYC).", "VASP, LAK relaxation, 4 runs (spin-polarised): from 2.1 min (3 atoms, 5,508 k-points, 3 steps) to 11 min (12 atoms, 196 k-points, 7 steps) on 16 vCPUs, summing to 21 min.", "VASP, LAK single point with band energies (3 atoms, 5,508 k-points, bands at 340 k-points, spin-polarised): 1.8 min on 16 vCPUs (AMD EPYC).", "Together these used 9.8 vCPU-hours."]}}